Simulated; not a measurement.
{"film": "amorphous In–Ga oxide (In:Ga = 1:1)", "defect": "one added H", "series": "Added H atoms in amorphous In–Ga oxide (In:Ga = 1:1), from site to site", "method": "Plane-wave PAW DFT in our DFT code, at the one k-point (¼, ¼, ¼) and at the film's own fixed lattice. r²SCAN found the structures, with the middle of a smooth cutoff at 330 eV in the searches and then at 540 eV. HSE06, DD-PBE0 and HISS are single points at those structures, at 510 eV. DD-PBE0 has 1/ε∞ = 0.275 of exact exchange, by the film's calculated ε∞, and HISS is a double range-separated hybrid. An even number of electrons was relaxed without spin, and then tested for a lower magnetic state in r²SCAN, but in the hybrids only at saddles with a narrow gap. \"HSE06, relaxed\" is no single point, but has each structure converged again in HSE06. At each charge DFT relaxed starting structures about the site, and for a full shell that stayed there a learned potential proposed more. The lowest form at the site was taken, which needn't be the lowest in the cell. Where hops were searched, it then settled, step by step, into any lower minimum that it reaches with its electrons kept, either over less than 0.2 eV or, if that minimum is no hop away, by a way no higher than its lowest hop. Values are for the settled form unless they say otherwise. H was searched throughout one sphere, of radius 3.5 Å about an O, so its forms lie at different places. At +1 it's a hydroxyl. At −1 it was searched as H⁻ on metal, and separately as a hydroxyl beside two electrons that metals trap within 4.2 Å of the H, and a level takes the lower of those in each method unless it says otherwise. That second search mostly began by drawing two metals together as the O between them made way. It had no learned potential, hops or settling, so how fast its form arises is unknown, and charge 0 wasn't started from it. A hop moves an O or H by over 1.5 Å to another site, or changes what an H is bonded to. It keeps any trapped electrons at every minimum and saddle on its way, and in r²SCAN has a barrier back of at least 0.15 eV. Its barrier is r²SCAN's highest saddle over the start, with no zero-point energy or correction for images. Where it has several, those within 0.1 eV of that one were tested too, and some lower ones, as where its prefactor is large. Its rate adds the waiting time over any of them that lengthens the wait by a quarter or more in some method. An untested one may still be the slowest. A rate is along that one way, and counts no time in any minimum but the start. A hop's end may fall further. A single hop may be undone, so these aren't the activation energies of diffusion. Climbing-image nudged elastic bands (NEBs) ran towards the likeliest neighbouring minima. A saddle was sought at each hump, and any that converged was relaxed down both sides, until saddles, or NEBs with no hump, joined the two ends, or a few rounds had run. The lowest hops found are given, with each sort of end in turn. Rates are from harmonic transition-state theory with quantum modes and no thermal expansion, times Skodje and Truhlar's tunnelling factor for a parabolic barrier. A prefactor is one saddle's rate divided by exp(−barrier/kT), so it includes the zero-point energy, which the barrier leaves out. Every method's rate has r²SCAN's prefactor, in which any other mode within 15 cm⁻¹ of zero counts as 15. The modes are the whole cell's, at the lower cutoff. Structures and charges are r²SCAN's. In, Ga and Zn count as bonded to O within 2.65, 2.35 and 2.5 Å, and to H within 2.45, 2.2 and 2.25. A bond to O is broken or made if it passes that by 0.15 Å on both sides. Coordinates are in Å from the O, the vacant site, the H or the middle of two H.", "film's_making": "The film is modelled by 8 cubic, periodic and stoichiometric cells of 180 atoms, with no surface and no hydrogen of their own. A learned potential cooled each from a melt, at 10 K/ps from 1,900 to 700 K, at no pressure. r²SCAN relaxed the cells to zero pressure, though a cube keeps a shear stress of about 1 GPa, and aged them: it put a vacancy (neutral, and +2) or a proton at each O, or a hydride beside each metal atom, relaxed, undid that and relaxed again, and kept any form that was over 0.04 eV lower with no O–O or metal–metal bond. A wider search can still find lower ones. A sputtered or ALD film isn't made so, and its structure may differ.", "known_errors": "At 34 sites r²SCAN's search was repeated with twice the effort and another seed. Of their 50 lowest barriers, 37 stayed within 0.05 eV. The rest moved by a median of 24%, and three several-fold, mostly as the defect began in another form. At the full cutoff and with opposite finite differences, 12 hops' r²SCAN prefactors moved by 0.08 of a decade (root mean square; 20%), but the harmonic approximation itself wasn't tested. Converged again in cells eight times as large, in r²SCAN at the lower cutoff, 61 barriers moved by 0.10 eV (root mean square; 12% of their mean), and most where the defect rearranges the film widely. Nine more had saddles whose filled level lay over r²SCAN's conduction edge or within 0.3 eV of it, and at least four of those ionised. Even with their electrons kept at the defect, the nine fell by 25% on average (17% in HSE06 at those structures), and two by over 75%. At the same structures, 31 r²SCAN barriers differed in VASP by 0.05 eV (root mean square; 6%). Against the RPA at the same structures, 36 barriers of defects with H were on average 12% lower in r²SCAN, and 7 to 8% in HSE06 and DD-PBE0, while HISS's scattered by 12%. For 24 of bare vacancies, the root mean square difference was 5% in HSE06 and DD-PBE0, 10% in r²SCAN and 14% in HISS. ", "lab_check": "We found no measurement of single hops in a film, or of H⁻'s, so only H⁺'s long-range diffusion was tested. For H⁺ in crystalline In₂O₃, HSE06's diffusivity at 450 °C was 6 times the measured one, within our bar of 30 times, but its activation energy was 44% (0.21 eV) too high, which misses our bar of 25%. In amorphous InGaZnO₄, HSE06's diffusivity (a geometric mean of eight cells) was off from four measured ones by a factor of 12 (from the logarithms' root mean square), within the bar of 30, being about 12 times too low at 100 °C and 19 times too high at 400. Its activation energy was 54% (0.44 eV) over the slope through those four, which misses the bar of 25%, and the other methods' were 46 to 68% over. The search was widened after the first comparison, in which HSE06 had a factor of 14 and 61%. The four are from one study, by way of a later paper's figure, of films rich in H whose ratio we took to be 1:1:1, and don't lie on one line: deuterium's slope up to 200 °C is 0.89 eV, and H's from 300 °C is 1.29. In crystalline ZnO, where we set no bar as measured slopes disagree, HSE06's diffusivity at 300 °C was about 85 times two measured ones, which traps may lower. Models of films' anneals and transistors' drift that were built on like calculations have missed their tests against measurements.", "cell": {"atoms": "In36 Ga36 O108", "side_Å": 13.14, "film's_density_g/cm³": 6.02}, "site": "cell 1, site 78, an O that was chosen at random, apart from its cell's others", "charges": [{"charge": "+1", "start": {"hydrogen_is": "a hydroxyl", "hydrogen": [{"nearest_O_Å": 0.995, "next_O_Å": 1.77, "between_those_O_Å": 2.69, "nearest_O's_metals": "Ga at 1.91 Å (5 O), In at 2.12 Å (5 O)", "Bader_charge_e": 0.62}]}, "search": "13 relaxations at neighbouring places, 68 NEBs and 80 saddles, after pooling with another search in this cell", "hops": [{"hop": "the proton moves to another O", "saddles_on_the_way": 3, "H_moves_Å": [1.09], "film's_change": {"furthest_move": "O by 0.54 Å", "move_over_0.5_Å": "1 O", "bonds_made": "2 In–O"}, "saddle": {"its_unstable_mode_moves_most": "H", "hydrogen": [{"nearest_O_Å": 1.157, "next_O_Å": 1.29, "between_those_O_Å": 2.41, "nearest_O's_metals": "In at 2.12 Å (6 O), In at 2.14 Å (5 O), In at 2.22 Å (5 O)", "Bader_charge_e": 0.62}], "atoms_within_3.5_Å_of_the_moving_H_xyz": "H 0.00 0.00 0.00; O 0.58 -0.95 -0.32; O -0.98 0.82 0.16; In -1.18 -2.00 0.53; Ga -1.87 0.82 -1.48; In 1.26 -0.38 -2.25; O -0.59 -1.04 2.37; O 2.14 0.45 1.65; In -1.58 0.86 2.13; In 2.34 -1.48 0.77; O -2.29 -1.26 -1.25; O -0.62 0.50 -2.85; O 3.39 -0.30 -0.69", "imaginary_wavenumber_cm⁻¹": 565}, "end": {"hydrogen_is": "a hydroxyl", "hydrogen": [{"nearest_O_Å": 0.981, "next_O_Å": 2.08, "between_those_O_Å": 2.7, "nearest_O's_metals": "In at 2.12 Å (6 O), In at 2.22 Å (6 O), In at 2.23 Å (6 O)", "Bader_charge_e": 0.61}]}, "end_over_the_start_eV": {"r²SCAN": 0.16, "HSE06": 0.21, "DD-PBE0": 0.21, "HISS": 0.24}, "barrier_eV": {"r²SCAN": 0.33, "HSE06": 0.37, "DD-PBE0": 0.39, "HISS": 0.45, "HSE06, relaxed": 0.39}, "barrier's_range_across_methods": {"eV": 0.12, "percent_of_their_mean": 31}, "zero-point_change_eV": -0.12, "other_saddles_that_slow_it": [{"over_r²SCAN's_highest_eV": {"r²SCAN": -0.03, "HSE06": 0.0, "DD-PBE0": -0.01, "HISS": -0.01}, "imaginary_wavenumber_cm⁻¹": 87, "zero-point_change_eV": -0.01, "prefactor_THz": {"100 °C": 1.4, "250 °C": 1.5, "400 °C": 1.5}}], "rates": {"100 °C": {"prefactor_THz": 53.0, "log10_of_the_rate_per_second": {"r²SCAN": 8.1, "HSE06": 7.1, "DD-PBE0": 7.0, "HISS": 6.3, "HSE06, relaxed": 6.9}, "range_in_decades": 1.8, "H's_rate_over_D's": 1.0}, "250 °C": {"prefactor_THz": 21.0, "log10_of_the_rate_per_second": {"r²SCAN": 9.2, "HSE06": 8.6, "DD-PBE0": 8.5, "HISS": 7.9, "HSE06, relaxed": 8.4}, "range_in_decades": 1.3, "H's_rate_over_D's": 1.1}, "400 °C": {"prefactor_THz": 13.0, "log10_of_the_rate_per_second": {"r²SCAN": 9.9, "HSE06": 9.4, "DD-PBE0": 9.3, "HISS": 8.9, "HSE06, relaxed": 9.2}, "range_in_decades": 1.0, "H's_rate_over_D's": 1.1}}, "notes": ["At the end, relaxing in HSE06 led to another structure, with a move of 0.6 Å, so that has no value.", "Its rates, and H's over D's (in r²SCAN), count the other saddle given too, while the barrier and the prefactor beside them are those of r²SCAN's highest alone. A height over it is from single points at both saddles, as the search left them, with spin tested only at a narrow gap. Relaxed HSE06 takes HSE06's."]}, {"hop": "the proton moves to another O", "saddles_on_the_way": 3, "H_moves_Å": [1.6], "film's_change": {"furthest_move": "O by 0.95 Å", "move_over_0.5_Å": "1 O", "bonds_broken": "1 Ga–O", "bonds_made": "3 In–O"}, "saddle": {"its_unstable_mode_moves_most": "H", "hydrogen": [{"nearest_O_Å": 1.183, "next_O_Å": 1.3, "between_those_O_Å": 2.41, "nearest_O's_metals": "Ga at 1.88 Å (4 O), Ga at 2.03 Å (5 O), In at 2.39 Å (6 O)", "Bader_charge_e": 0.62}], "atoms_within_3.5_Å_of_the_moving_H_xyz": "H 0.00 0.00 0.00; O 0.74 0.50 0.78; O -0.32 -0.94 -0.84; In 1.49 -1.67 0.10; Ga 2.22 1.13 -0.19; O -1.75 -0.92 1.77; O 2.32 -0.31 -1.34; O -2.59 0.60 -0.43; In -2.31 -1.62 -0.24; In 0.04 -0.39 -2.83; Ga 0.29 1.18 2.64; O 0.47 -2.75 1.54; O -1.34 2.22 2.06; In -2.87 0.92 1.54; Ga -0.61 -1.86 2.86", "imaginary_wavenumber_cm⁻¹": 961}, "end": {"hydrogen_is": "a hydroxyl", "hydrogen": [{"nearest_O_Å": 0.979, "next_O_Å": 2.22, "between_those_O_Å": 2.84, "nearest_O's_metals": "Ga at 1.92 Å (4 O), Ga at 2.14 Å (5 O), In at 2.42 Å (5 O)", "Bader_charge_e": 0.62}]}, "end_over_the_start_eV": {"r²SCAN": 0.44, "HSE06": 0.51, "DD-PBE0": 0.51, "HISS": 0.51, "HSE06, relaxed": 0.52}, "barrier_eV": {"r²SCAN": 0.65, "HSE06": 0.73, "DD-PBE0": 0.75, "HISS": 0.82, "HSE06, relaxed": 0.76}, "barrier's_range_across_methods": {"eV": 0.18, "percent_of_their_mean": 24}, "zero-point_change_eV": -0.12, "rates": {"100 °C": {"prefactor_THz": 110.0, "log10_of_the_rate_per_second": {"r²SCAN": 5.3, "HSE06": 4.1, "DD-PBE0": 3.9, "HISS": 2.9, "HSE06, relaxed": 3.8}, "range_in_decades": 2.4, "H's_rate_over_D's": 3.9}, "250 °C": {"prefactor_THz": 33.0, "log10_of_the_rate_per_second": {"r²SCAN": 7.3, "HSE06": 6.4, "DD-PBE0": 6.3, "HISS": 5.6, "HSE06, relaxed": 6.2}, "range_in_decades": 1.7, "H's_rate_over_D's": 2.7}, "400 °C": {"prefactor_THz": 18.0, "log10_of_the_rate_per_second": {"r²SCAN": 8.4, "HSE06": 7.8, "DD-PBE0": 7.6, "HISS": 7.1, "HSE06, relaxed": 7.6}, "range_in_decades": 1.3, "H's_rate_over_D's": 2.2}}}, {"hop": "the proton moves to another O", "saddles_on_the_way": 3, "H_moves_Å": [2.26], "film's_change": {"furthest_move": "O by 1.04 Å", "move_over_0.5_Å": "5 O", "bonds_broken": "2 In–O and 2 Ga–O", "bonds_made": "3 In–O"}, "saddle": {"its_unstable_mode_moves_most": "H", "hydrogen": [{"nearest_O_Å": 1.194, "next_O_Å": 1.25, "between_those_O_Å": 2.37, "nearest_O's_metals": "Ga at 1.89 Å (4 O), In at 2.06 Å (5 O)", "Bader_charge_e": 0.62}], "atoms_within_3.5_Å_of_the_moving_H_xyz": "H 0.00 0.00 0.00; O -0.17 -0.97 0.67; O -0.08 0.64 -1.07; Ga -0.95 -1.57 -0.95; O -0.30 2.08 1.58; In -0.37 2.62 -0.49; O 0.35 -1.74 -2.25; O -2.56 -0.71 -1.10; In 1.27 0.22 -2.61; In -0.51 -1.34 2.66; Ga 1.22 1.62 2.48; O -2.72 1.84 -0.09; O 1.71 2.97 -0.39; O -2.35 0.17 2.52", "imaginary_wavenumber_cm⁻¹": 971}, "end": {"hydrogen_is": "a hydroxyl", "hydrogen": [{"nearest_O_Å": 0.968, "next_O_Å": 2.42, "between_those_O_Å": 2.94, "nearest_O's_metals": "In at 2.18 Å (6 O), In at 2.19 Å (5 O)", "Bader_charge_e": 0.57}]}, "end_over_the_start_eV": {"r²SCAN": 0.62, "HSE06": 0.62, "DD-PBE0": 0.61, "HISS": 0.55, "HSE06, relaxed": 0.63}, "barrier_eV": {"r²SCAN": 0.96, "HSE06": 0.93, "DD-PBE0": 0.93, "HISS": 0.88, "HSE06, relaxed": 0.93}, "barrier's_range_across_methods": {"eV": 0.08, "percent_of_their_mean": 9}, "zero-point_change_eV": -0.09, "rates": {"100 °C": {"prefactor_THz": 58.0, "log10_of_the_rate_per_second": {"r²SCAN": 0.7, "HSE06": 1.2, "DD-PBE0": 1.2, "HISS": 1.8, "HSE06, relaxed": 1.1}, "range_in_decades": 1.1, "H's_rate_over_D's": 4.8}, "250 °C": {"prefactor_THz": 18.0, "log10_of_the_rate_per_second": {"r²SCAN": 4.0, "HSE06": 4.3, "DD-PBE0": 4.3, "HISS": 4.8, "HSE06, relaxed": 4.3}, "range_in_decades": 0.8, "H's_rate_over_D's": 2.9}, "400 °C": {"prefactor_THz": 10.0, "log10_of_the_rate_per_second": {"r²SCAN": 5.8, "HSE06": 6.0, "DD-PBE0": 6.1, "HISS": 6.4, "HSE06, relaxed": 6.0}, "range_in_decades": 0.6, "H's_rate_over_D's": 2.3}}}, {"hop": "the proton moves to another O", "saddles_on_the_way": 3, "H_moves_Å": [2.06], "film's_change": {"furthest_move": "O by 0.91 Å", "move_over_0.5_Å": "2 O and 1 Ga", "bonds_broken": "1 Ga–O", "bonds_made": "3 In–O"}, "saddle": {"its_unstable_mode_moves_most": "H", "hydrogen": [{"nearest_O_Å": 1.243, "next_O_Å": 1.28, "between_those_O_Å": 2.46, "nearest_O's_metals": "In at 2.17 Å (6 O), In at 2.17 Å (6 O), In at 2.18 Å (6 O)", "Bader_charge_e": 0.6}], "atoms_within_3.5_Å_of_the_moving_H_xyz": "H 0.00 0.00 0.00; O 0.33 -0.38 -1.14; O -0.67 -0.09 1.09; In -1.74 -0.96 -0.84; O 1.82 1.21 0.58; In 2.26 -0.77 -0.21; O -1.89 1.28 -0.93; Ga 0.27 -1.06 2.43; O 1.38 -1.98 1.22; In -2.00 1.71 1.03; Ga 1.21 1.96 2.23; In 0.82 0.37 -3.12; O -0.47 2.97 1.63; O 1.28 0.32 3.22", "imaginary_wavenumber_cm⁻¹": 1317}, "end": {"hydrogen_is": "a hydroxyl", "hydrogen": [{"nearest_O_Å": 0.985, "next_O_Å": 1.85, "between_those_O_Å": 2.77, "nearest_O's_metals": "Ga at 1.95 Å (4 O), In at 2.36 Å (5 O), In at 2.47 Å (6 O)", "Bader_charge_e": 0.59}]}, "end_over_the_start_eV": {"r²SCAN": 0.38, "HSE06": 0.42, "DD-PBE0": 0.41, "HISS": 0.41, "HSE06, relaxed": 0.43}, "barrier_eV": {"r²SCAN": 1.16, "HSE06": 1.24, "DD-PBE0": 1.25, "HISS": 1.32, "HSE06, relaxed": 1.26}, "barrier's_range_across_methods": {"eV": 0.17, "percent_of_their_mean": 13}, "zero-point_change_eV": -0.11, "rates": {"100 °C": {"prefactor_THz": 130.0, "log10_of_the_rate_per_second": {"r²SCAN": -1.5, "HSE06": -2.6, "DD-PBE0": -2.8, "HISS": -3.8, "HSE06, relaxed": -2.9}, "range_in_decades": 2.2, "H's_rate_over_D's": 7.8}, "250 °C": {"prefactor_THz": 22.0, "log10_of_the_rate_per_second": {"r²SCAN": 2.2, "HSE06": 1.4, "DD-PBE0": 1.3, "HISS": 0.6, "HSE06, relaxed": 1.2}, "range_in_decades": 1.6, "H's_rate_over_D's": 3.4}, "400 °C": {"prefactor_THz": 10.0, "log10_of_the_rate_per_second": {"r²SCAN": 4.4, "HSE06": 3.7, "DD-PBE0": 3.6, "HISS": 3.1, "HSE06, relaxed": 3.6}, "range_in_decades": 1.2, "H's_rate_over_D's": 2.5}}}], "notes": ["The search ended while the defect was still finding lower forms, so few of this one's hops were tried."]}, {"charge": "−1", "start": {"hydrogen_is": "H on metal", "hydrogen": [{"nearest_O_Å": 2.478, "its_metals": "Ga at 1.69 Å (4 O), In at 2.03 Å (5 O)", "Bader_charge_e": -0.49}]}, "search": "41 relaxations at neighbouring places, 17 NEBs and 20 saddles", "ionising": "It can give electrons to the conduction band, as it becomes a hydroxyl. In r²SCAN the lowest such way found has its top 1.11 eV over the start. That is only an upper bound, and has no rate, since the band lies well over its true edge at this k-point.", "hops": [{"hop": "H moves among the metals", "saddles_on_the_way": 3, "H_moves_Å": [4.82], "film's_change": {"furthest_move": "O by 1.55 Å", "move_over_0.5_Å": "6 O, 2 In and 1 Ga", "bonds_broken": "4 In–O", "bonds_made": "6 In–O and 3 Ga–O"}, "saddle": {"its_unstable_mode_moves_most": "H", "hydrogen": [{"nearest_O_Å": 2.093, "its_metals": "In at 1.77 Å (5 O)", "Bader_charge_e": -0.38}], "atoms_within_3.5_Å_of_the_moving_H_xyz": "H 0.00 0.00 0.00; In -0.05 1.77 0.06; O 0.62 -1.62 1.18; Ga 0.88 -2.39 -0.44; O -1.92 1.01 -1.43; O 1.02 1.36 -1.97; In -1.05 -0.74 -2.27; O 0.99 -1.43 -2.09; O 1.42 1.64 1.82; Ga 2.34 -0.07 -1.65; In 2.35 -0.44 1.64; O -1.92 2.26 0.86; O 2.80 -1.34 -0.25; O -0.83 0.27 3.19; O -0.81 -3.12 -1.00; Ga -3.27 1.14 -0.13", "imaginary_wavenumber_cm⁻¹": 90}, "end": {"hydrogen_is": "H on metal", "hydrogen": [{"nearest_O_Å": 2.147, "its_metals": "In at 1.70 Å (4 O)", "Bader_charge_e": -0.35}]}, "end_over_the_start_eV": {"r²SCAN": 0.1, "HSE06": 0.14, "DD-PBE0": 0.16, "HISS": 0.33, "HSE06, relaxed": 0.14}, "barrier_eV": {"r²SCAN": 0.73, "HSE06": 0.81, "DD-PBE0": 0.84, "HISS": 1.03, "HSE06, relaxed": 0.83}, "barrier's_range_across_methods": {"eV": 0.3, "percent_of_their_mean": 35}, "zero-point_change_eV": -0.07, "rates": {"100 °C": {"prefactor_THz": 12.0, "log10_of_the_rate_per_second": {"r²SCAN": 3.2, "HSE06": 2.2, "DD-PBE0": 1.8, "HISS": -0.9, "HSE06, relaxed": 1.9}, "range_in_decades": 4.0, "H's_rate_over_D's": 1.1}, "250 °C": {"prefactor_THz": 8.6, "log10_of_the_rate_per_second": {"r²SCAN": 5.9, "HSE06": 5.1, "DD-PBE0": 4.9, "HISS": 3.0, "HSE06, relaxed": 5.0}, "range_in_decades": 2.9, "H's_rate_over_D's": 1.1}, "400 °C": {"prefactor_THz": 7.4, "log10_of_the_rate_per_second": {"r²SCAN": 7.4, "HSE06": 6.8, "DD-PBE0": 6.6, "HISS": 5.1, "HSE06, relaxed": 6.7}, "range_in_decades": 2.2, "H's_rate_over_D's": 1.1}}}, {"hop": "from H on metal to a hydroxyl", "saddles_on_the_way": 2, "H_moves_Å": [3.43], "film's_change": {"furthest_move": "O by 1.18 Å", "move_over_0.5_Å": "4 O, 2 In and 1 Ga", "bonds_broken": "3 In–O", "bonds_made": "4 In–O and 3 Ga–O"}, "saddle": {"its_unstable_mode_moves_most": "H", "hydrogen": [{"nearest_O_Å": 1.508, "its_metals": "In at 1.74 Å (4 O), In at 2.40 Å (5 O)", "Bader_charge_e": -0.08}], "atoms_within_3.5_Å_of_the_moving_H_xyz": "H 0.00 0.00 0.00; O -1.07 0.02 1.06; In 1.55 0.50 -0.62; In -2.23 0.69 -0.57; In -1.17 -2.20 0.53; In -0.11 1.90 1.85; O 0.48 -2.66 -0.67; O 1.59 0.71 2.24; O 0.68 2.79 0.11; O 1.15 -2.20 1.94; O 2.97 -1.17 -0.45; O -2.96 -1.34 -0.31; Ga 2.05 -2.63 0.27; O -1.91 2.47 -1.51; O -2.26 -0.09 -2.66", "imaginary_wavenumber_cm⁻¹": 602}, "end": {"hydrogen_is": "a hydroxyl", "hydrogen": [{"nearest_O_Å": 0.964, "next_O_Å": 2.13, "between_those_O_Å": 3.04, "nearest_O's_metals": "In at 2.21 Å (5 O), In at 2.21 Å (5 O)", "Bader_charge_e": 0.53}], "trapped_electrons": {"of_the_highest_filled_level": "In with 4 O has 30% (and gains 0.89 e), In with 5 O has 8% (and gains 0.20 e)", "closest_of_those_metals": "In–In at 3.10 Å, against 3.63 in the perfect film"}}, "end_over_the_start_eV": {"r²SCAN": 0.0, "HSE06": 0.04, "DD-PBE0": 0.11, "HISS": 0.47, "HSE06, relaxed": 0.04}, "barrier_eV": {"r²SCAN": 1.0, "HSE06": 1.08, "DD-PBE0": 1.13, "HISS": 1.38, "HSE06, relaxed": 1.05}, "barrier's_range_across_methods": {"eV": 0.38, "percent_of_their_mean": 34}, "zero-point_change_eV": -0.11, "rates": {"100 °C": {"prefactor_THz": 140.0, "log10_of_the_rate_per_second": {"r²SCAN": 0.6, "HSE06": -0.4, "DD-PBE0": -1.1, "HISS": -4.5, "HSE06, relaxed": 0.0}, "range_in_decades": 5.2, "H's_rate_over_D's": 1.8}, "250 °C": {"prefactor_THz": 75.0, "log10_of_the_rate_per_second": {"r²SCAN": 4.2, "HSE06": 3.5, "DD-PBE0": 3.0, "HISS": 0.5, "HSE06, relaxed": 3.8}, "range_in_decades": 3.7, "H's_rate_over_D's": 1.6}, "400 °C": {"prefactor_THz": 56.0, "log10_of_the_rate_per_second": {"r²SCAN": 6.3, "HSE06": 5.7, "DD-PBE0": 5.3, "HISS": 3.4, "HSE06, relaxed": 5.9}, "range_in_decades": 2.9, "H's_rate_over_D's": 1.5}}, "notes": ["At the end, in r²SCAN, the highest filled level lies over the conduction edge or within 0.3 eV of it, so in a larger cell the band may take its electrons."]}]}], "note_on_the_runs": "A run of rough relaxations has up to four, with the time of all and the steps of the longest.", "run_times": ["rough r²SCAN relaxations of a search, in our DFT code, 16 runs (181 atoms): 88 to 861 s each on 8 vCPUs (AMD EPYC).", "rough r²SCAN bands, with their saddles and descents, in our DFT code, 85 runs (181 atoms): 139 to 2,766 s each on 8 vCPUs (AMD EPYC, Intel Xeon).", "a rough r²SCAN saddle and its descents, in our DFT code (181 atoms): 445 s on 4 vCPUs (AMD EPYC 9755).", "r²SCAN saddle search and single point, in our DFT code, 7 runs (181 atoms): 209 to 398 s each on 8 vCPUs (AMD EPYC, AMD EPYC 9755).", "single points in HSE06, DD-PBE0, HISS, with the search for lower states, in our DFT code, 4 runs (181 atoms): 40 to 53 s each on one H100.", "HSE06 saddle search and single point, in our DFT code, 2 runs (181 atoms): 31 to 32 s each on one H100.", "r²SCAN relaxation and single point, in our DFT code, 6 runs (181 atoms): 169 to 356 s each on 8 vCPUs (AMD EPYC, AMD EPYC 9755).", "HSE06 relaxation and single point, in our DFT code, 2 runs (181 atoms): 25 to 26 s each on one H100.", "the whole cell's rough r²SCAN force constants, by finite differences, in our DFT code, 4 runs (181 atoms): 212 to 244 s each on one H100.", "single points in HSE06, DD-PBE0, HISS, with the search for lower states, in our DFT code, 8 runs (181 atoms): 38 to 62 s each on one H200.", "HSE06 saddle search and single point, in our DFT code, 4 runs (181 atoms): 30 to 36 s each on one H200.", "HSE06 relaxation and single point, in our DFT code, 4 runs (181 atoms): 21 to 31 s each on one H200.", "the whole cell's rough r²SCAN force constants, by finite differences, in our DFT code, 5 runs (181 atoms): 188 to 248 s each on one H200.", "single points in r²SCAN, HSE06, DD-PBE0, HISS, with the search for lower states, in our DFT code, 2 runs (181 atoms): 44 to 67 s each on one H100."]}